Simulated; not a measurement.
{"formula": "ScVGe", "space_group": "I4/mmm", "property": "magnetic moments under pressure", "method": {"name": "r²SCAN, from cells of slightly less and more volume with the shape and atoms relaxed, at 0 K", "program": "dft", "known_error": "In our tests of r²SCAN on three strongly magnetic metals, the net moment's fall with pressure was within 12% of the measured one in two of them, but three times too small in YFe₂, and in 29 crystals whose d ln m/d ln V was 1 or more, another meta-GGA found no magnetic order in half, and typically differed by a factor of two in the rest."}, "notes": ["r²SCAN can give V, Cr or Mn moments that are too large, or that the real metal lacks, and may then make it far too soft. In one test, on ten metals in which a third or more of the atoms were of those elements and had at least 1 μB, three bulk moduli were 24 to 43% below the measured ones, and the rest within 18%.", "The remaining notes are on the crystal's structure and ground state.", "r²SCAN can give a metal moments that are too large, or that the real one lacks, and can choose the wrong order.", "r²SCAN's large moments on V made several metals' volumes over 5% too large in our tests."], "structure": {"cell": {"a": 3.858, "c": 14.304}, "sites": [["Sc", "4e", 0, 0, 0.1692], ["V", "4c", 0, 0.5, 0], ["Ge", "4e", 0, 0, 0.3696]], "relaxed_in": "r²SCAN", "starting_structure": "a calculated one, made by putting other elements into a structure from the Materials Project or the Crystallography Open Database and relaxing it with the learned potential PET-OMat"}, "values": {"log_moment_slope_with_log_volume": 1.41, "hydrostatic_bulk_modulus_GPa": 95.3}, "ground_state": {"method": "r²SCAN", "program": "dft", "energy_above_hull_meV_per_atom": 0, "magnetic_order": "antiferromagnetic"}, "notes_on_the_results": {"notes": ["With 2% less and more volume (steps of 0.02 in ln V), and the shape and atoms relaxed, in the same magnetic order, the pressure changes by +1.96 and −1.85 GPa, which is a bulk modulus of 95.3 GPa. Each 1% of volume changes a by 0.39% and c by 0.22%.", "The integral of the spin density's size, which is 0.76 μB per atom, changes by −2.93% when squeezed and by +2.72% when stretched, so d ln m/d ln V is 1.41."]}, "run_times": {"this_property": ["r²SCAN relaxation in a fixed cell, 5 runs (12 atoms, 400 k-points, spin-polarised): from 16 s (1 step) to 29 s (4 steps) on 16 vCPUs (AMD EPYC), summing to 1.9 min."]}}